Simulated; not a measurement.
{"material": "amorphous Zr₉₃Nb₇ oxide", "family": "optical oxide films and glasses", "design": {"base": "Zr", "second": "Nb", "second_percent": 7, "third": null, "third_percent": 0, "fourth": null, "fourth_percent": 0}, "nominal_atomic_percent": {"Nb": 2.31, "O": 67.05, "Zr": 30.64}, "method": "One cell of this glass, which learned potentials quenched from the melt and DFT then relaxed. One cell's values scatter about the glass's. Springs kept the hot anions from pairing. So fast a quench leaves more disorder than a real glass has, and the composition may really crystallise or unmix. VASP then calculated the cells in r²SCAN+rVV10 at one k-point, without spin. A cell counts as relaxed if no force is over 0.15 eV/Å. A learned potential proposes how the ions follow a strain or a field, and directions in which it slides are pinned. That can leave one cell's modulus a fifth too high. The moduli are Voigt's averages, an upper bound. Neighbours are counted within 1.32 times the cation's usual distance to its three nearest anions, and their means are over the cations. The mean bond length averages each kind of bond's median. The formation energy is from the elements' crystals and molecules, whose runs had their own cutoff and k-meshes, with no correction. The electrons' responses are plain r²SCAN's. The spectrum is of independent electrons on a finer mesh, with the empty bands raised by HSE06's shift. Tauc's line is fitted where α is 30,000 to 200,000 per cm, and no gap is given where it ends well below the cells' lowest transitions. The index is at 633 nm, from ε∞ in a finite field, with that spectrum's dispersion.", "check_against_measurements": {"summary": "Against measurements on dense films and bulk glasses of oxides and oxynitrides, this method's mean error, and its root-mean-square error in a change, were: density 1% low and 5% (45 cases); Young's modulus 18% low and 21% (29 cases); index 1% high and 3% (34 cases); dielectric constant κ 3% low and 37% (76 cases); Tauc gap 13% low and 23% (31 cases, and 1 with no value). Over amorphous materials of all sorts, they were 1% high and 2% for 50 bond lengths, and 1% high and 13% for 53 coordination numbers. No formation energy or thermal conductivity was compared.", "properties": {"density": {"bar": "met", "least_change_taken_as_resolved": "12%"}, "Young's modulus": {"bar": "missed, with an error in a change of 21% (23% among films), against a bar of 11% and 64% for predicting no change", "least_change_taken_as_resolved": "26%"}, "refractive index": {"bar": "missed, with an error in a change of 4.1% among films, against a bar of 3.5% and 19% for predicting no change", "least_change_taken_as_resolved": "7%"}, "dielectric constant κ": {"bar": "missed, with an error in a change of 37% (45% among films), against a bar of 15% and 90% for predicting no change", "least_change_taken_as_resolved": "57%"}, "Tauc gap": {"bar": "missed, with an error in a change of 23%, against a bar of 9% and 39% for predicting no change", "least_change_taken_as_resolved": "26%"}, "mean bond length": {"bar": "missed, with an error in a change of 2.7% among films, against a bar of 2% and 22% for predicting no change", "least_change_taken_as_resolved": "4%"}, "mean coordination number": {"bar": "missed, with an error in a change of 13% (15% among films), against a bar of 10% and 69% for predicting no change", "least_change_taken_as_resolved": "17%"}}}, "known_limit": "In the comparison with measurements, five of nine films with much La or Zr had a calculated κ of 1.6 to 1.8 times the measured one, though two of LaLuO₃ had a third too little. So a rise in κ that comes from adding either may not be real.", "atoms_in_the_cell": {"Nb": 2, "O": 67, "Zr": 31}, "density_g_per_cm3": 5.536, "youngs_modulus_gpa": 127.574, "mean_coordination": 6.697, "mean_bond_length_angstrom": 2.117, "formation_energy_ev_per_atom": -3.613, "static_dielectric_constant": 26.506, "refractive_index": 2.211, "tauc_gap_ev": 4.648, "bulk_modulus_gpa": 121.691, "shear_modulus_gpa": 48.131, "electronic_dielectric_constant": 4.713, "hse06_gap_between_levels_at_gamma_ev": 4.871, "failures": [], "structure_from_the_learned_potential": {"cubic_cell_side_angstrom": 10.715, "positions_angstrom": {"Nb": [[9.076, 0.192, 10.473], [1.332, 3.821, 7.284]], "O": [[2.893, 4.478, 8.528], [0.045, 8.235, 7.847], [1.904, 1.114, 0.07], [0.08, 7.565, 2.872], [0.783, 7.113, 0.525], [1.374, 1.329, 4.147], [2.924, 3.362, 6.209], [4.703, 0.085, 0.152], [5.659, 6.433, 6.192], [1.014, 2.788, 2.172], [10.035, 9.306, 0.556], [6.027, 0.704, 7.201], [7.931, 7.464, 7.375], [7.418, 10.608, 0.511], [8.642, 3.472, 10.578], [1.083, 9.726, 3.135], [5.934, 8.248, 4.182], [2.988, 3.924, 0.429], [10.113, 7.518, 5.384], [5.065, 3.008, 1.628], [3.15, 6.257, 6.531], [9.949, 3.618, 3.744], [0.018, 10.14, 5.633], [5.816, 2.326, 10.021], [10.008, 1.359, 0.916], [4.989, 6.541, 9.099], [2.436, 9.559, 9.21], [7.753, 3.26, 2.145], [7.243, 5.309, 9.571], [0.878, 5.211, 5.579], [3.611, 1.604, 8.835], [5.879, 3.2, 4.556], [8.613, 5.43, 5.161], [4.555, 9.204, 6.151], [6.624, 5.763, 3.765], [8.34, 7.878, 3.119], [9.493, 0.366, 3.467], [8.954, 0.698, 6.889], [5.078, 8.242, 1.21], [2.065, 8.273, 5.493], [8.089, 1.289, 9.184], [0.413, 2.793, 5.95], [0.48, 5.369, 8.184], [4.182, 0.898, 5.098], [7.497, 7.553, 0.616], [9.349, 6.914, 9.783], [0.127, 4.535, 10.714], [9.265, 5.495, 2.101], [8.059, 9.465, 8.994], [5.817, 0.211, 3.273], [3.136, 6.454, 0.745], [2.651, 9.055, 0.984], [10.555, 10.475, 9.042], [3.38, 3.602, 3.519], [2.359, 0.571, 6.837], [5.567, 8.945, 9.23], [3.304, 1.01, 2.18], [7.911, 9.305, 5.514], [5.596, 3.435, 7.361], [1.366, 5.338, 3.016], [8.787, 3.803, 7.69], [2.206, 7.147, 9.046], [8.103, 2.395, 5.357], [3.724, 6.604, 3.272], [5.751, 5.447, 1.297], [3.462, 9.17, 3.63], [0.824, 2.599, 8.535]], "Zr": [[4.087, 7.505, 5.135], [6.266, 0.161, 9.52], [3.852, 8.156, 10.057], [0.703, 8.555, 9.728], [9.896, 1.364, 5.162], [6.44, 7.172, 2.332], [7.659, 3.962, 4.036], [1.147, 6.961, 6.716], [9.143, 9.374, 7.255], [9.291, 4.884, 9.26], [7.101, 7.405, 9.276], [4.21, 1.902, 6.938], [5.949, 10.167, 5.241], [10.291, 5.872, 4.0], [7.625, 2.297, 7.352], [2.224, 10.321, 5.028], [4.784, 2.092, 3.465], [3.9, 4.908, 1.99], [1.865, 5.379, 10.145], [4.471, 9.95, 2.03], [3.814, 1.993, 0.182], [7.45, 7.09, 5.373], [2.084, 7.65, 2.294], [6.719, 3.802, 0.378], [1.473, 3.508, 4.139], [1.122, 0.797, 1.995], [9.459, 7.3, 1.149], [4.606, 5.274, 7.597], [9.904, 9.16, 3.946], [1.685, 0.704, 8.757], [9.881, 3.503, 1.555]]}}, "structure_relaxed_by_dft": {"cubic_cell_side_angstrom": 10.701, "positions_angstrom": {"Nb": [[9.053, 0.188, 10.465], [1.336, 3.823, 7.282]], "O": [[2.896, 4.472, 8.514], [0.051, 8.228, 7.838], [1.887, 1.106, 0.072], [0.075, 7.556, 2.873], [0.772, 7.088, 0.534], [1.385, 1.321, 4.148], [2.923, 3.359, 6.188], [4.679, 0.077, 0.132], [5.657, 6.426, 6.188], [1.011, 2.787, 2.174], [10.018, 9.303, 0.586], [6.017, 0.691, 7.203], [7.914, 7.476, 7.363], [7.393, 10.591, 0.514], [8.624, 3.467, 10.552], [1.101, 9.701, 3.137], [5.932, 8.242, 4.197], [2.967, 3.91, 0.435], [10.074, 7.511, 5.383], [5.058, 3.003, 1.618], [3.142, 6.249, 6.535], [9.939, 3.611, 3.75], [0.024, 10.123, 5.627], [5.799, 2.318, 10.005], [9.991, 1.37, 0.905], [4.984, 6.54, 9.095], [2.433, 9.552, 9.185], [7.739, 3.255, 2.139], [7.225, 5.305, 9.546], [0.871, 5.197, 5.58], [3.589, 1.619, 8.821], [5.88, 3.191, 4.557], [8.613, 5.414, 5.169], [4.487, 9.216, 6.125], [6.624, 5.753, 3.768], [8.323, 7.865, 3.124], [9.529, 0.379, 3.433], [8.963, 0.708, 6.888], [5.062, 8.237, 1.198], [2.047, 8.232, 5.44], [8.079, 1.292, 9.17], [0.423, 2.781, 5.95], [0.484, 5.366, 8.18], [4.187, 0.9, 5.089], [7.479, 7.53, 0.627], [9.344, 6.916, 9.774], [0.125, 4.528, 0.005], [9.258, 5.485, 2.118], [8.063, 9.46, 8.992], [5.811, 0.199, 3.26], [3.13, 6.445, 0.752], [2.626, 9.043, 0.968], [10.539, 10.454, 9.046], [3.383, 3.584, 3.515], [2.349, 0.571, 6.823], [5.565, 8.938, 9.2], [3.296, 1.014, 2.176], [7.914, 9.314, 5.495], [5.599, 3.422, 7.35], [1.391, 5.342, 3.019], [8.779, 3.808, 7.671], [2.204, 7.147, 9.041], [8.1, 2.377, 5.344], [3.754, 6.588, 3.268], [5.737, 5.44, 1.301], [3.469, 9.137, 3.609], [0.809, 2.609, 8.533]], "Zr": [[4.086, 7.483, 5.131], [6.251, 0.164, 9.492], [3.848, 8.157, 10.038], [0.702, 8.537, 9.73], [9.904, 1.371, 5.155], [6.415, 7.159, 2.337], [7.662, 3.954, 4.032], [1.147, 6.957, 6.708], [9.146, 9.378, 7.238], [9.279, 4.883, 9.244], [7.096, 7.407, 9.264], [4.201, 1.901, 6.922], [5.935, 10.148, 5.226], [10.283, 5.862, 4.002], [7.614, 2.295, 7.34], [2.24, 10.291, 5.023], [4.796, 2.085, 3.447], [3.886, 4.899, 1.996], [1.862, 5.37, 10.142], [4.449, 9.945, 2.009], [3.789, 1.992, 0.18], [7.468, 7.086, 5.364], [2.082, 7.638, 2.304], [6.701, 3.803, 0.365], [1.481, 3.495, 4.142], [1.096, 0.792, 2.002], [9.442, 7.292, 1.161], [4.622, 5.27, 7.589], [9.892, 9.156, 3.937], [1.676, 0.703, 8.744], [9.865, 3.491, 1.542]]}}, "run_times": ["melt and quench on the learned potential PET-MAD-S 1.6 (with VASP's single points, to correct its pressure), 6 runs (97 to 101 atoms): 8,192 to 9,155 s each on 4 vCPUs (AMD EPYC).", "r²SCAN+rVV10 relaxation in VASP, 6 runs (97 to 101 atoms): 340 to 525 s each on 16 vCPUs (AMD EPYC).", "r²SCAN response to a field in VASP, 4 runs (97 to 100 atoms): 1,529 to 2,640 s each on 16 vCPUs (AMD EPYC).", "r²SCAN+rVV10 force constants in VASP, 4 runs (97 to 100 atoms): 465 to 1,065 s each on 16 vCPUs (AMD EPYC, Intel Xeon).", "r²SCAN+rVV10 elastic constants in VASP, 6 runs (97 to 101 atoms): 803 to 1,331 s each on 16 vCPUs (AMD EPYC, Intel Xeon).", "HSE06 levels in VASP, 4 runs (97 to 100 atoms): 183 to 360 s each on 16 vCPUs (AMD EPYC, Intel Xeon).", "r²SCAN optical spectrum in VASP, 4 runs (97 to 100 atoms): 778 to 1,166 s each on 16 vCPUs (AMD EPYC)."]}